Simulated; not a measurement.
{"material": "Y₅Sn₃ on 6H-SiC(0001)", "family": "contacts to silicon carbide", "design": {"semiconductor": "6H-SiC", "face": "(0001)", "contact": "Y5Sn3"}, "name": "Y₅Sn₃ on 6H-SiC(0001)", "semiconductor": "6H-SiC", "semiconductor_face": "(0001)", "contact": "Y5Sn3", "contact_structure": "relaxed from COD 1527516", "contact_space_group": "P6_3/mcm", "spin": "none, so any magnetic order is left out", "terminating_element": null, "segregated_element": null, "method": "Periodic cells of alternating semiconductor and contact, each with two interfaces and its own orientation of the contact, which takes the strain. The learned potential PET-MAD chose each cell's endings and arrangement. Our DFT code then relaxed all but the semiconductor's middle in r²SCAN (PAW, 480 eV). A barrier joins r²SCAN's Fermi level to the bulk's HSE06 band edges through the electrostatic potential in that middle, with spin–orbit coupling in the valence edge. It is the named face's, and the interface energy is the mean of that face's and the opposite one's. The interface energy is against the bulk semiconductor and the strained contact, whose strain energy is the learned potential's, at the chemical potentials given, which are in the middle of any range that is left free, and against the pure element for any added atoms. That with no reservoir has each cell at the potentials that favour it least, of those that the two crystals allow. A relaxation has settled once its forces are under 0.12 eV/Å and the next step promises under 0.03 eV, or once they are under 0.35 eV/Å and two steps have gained under 0.03 eV.", "check_against_measurements": {"summary": "This method failed its comparison with measurements on such contacts. Against 8 published barriers of cleanly laid or reacted contacts on bare 6H-SiC, it was 0.39 eV off (root mean square), and 0.18 eV too high on average. Seven more, on oxygen-covered 3C-SiC, were 0.71 eV too low. Over all 15, the difference between two contacts was 0.51 eV off, which is worse than the 0.41 eV of predicting none, and had the right sign in only 12 of 23 pairs that differ by 0.2 eV or more. Most compounds, and interface energies, are unchecked. The calculated gaps are 0.11 to 0.14 eV under the measured ones in Hara's thesis (Kyoto University). So these values are this method's, and aren't known to be a real contact's.", "properties": {}}, "notes": ["with one cell, the barrier is that of the arrangement found, and another search could give a different one", "on this polar face the barrier is rough, as the potential's slope in the semiconductor's middle is followed in a straight line to the face", "every interface is clean and at 0 K; the search lets the outer 3 to 4 Å of each crystal mix, which for a reactive metal can take up most or all of the contact, as that may be only 11 Å thick", "the search is short and can miss the lowest arrangement, and the barriers have no image lowering or band bending", "the k-mesh is shifted to leave out the zone's centre, so states at a band's very edge aren't sampled; a negative barrier means that the Fermi level lies in the band, and its size is rough", "VASP supplied the band edges' small steps from the k-mesh to the true extrema, and the spin–orbit shift", "the search could add or remove outer atoms, so the element that meets the contact needn't be the one that usually ends this face"], "electron_barrier_eV": 1.63, "hole_barrier_eV": 1.28, "hse06_band_gap_eV": 2.91, "interface_energy_J_per_m2": 1.77, "interface_energy_with_no_reservoir_J_per_m2": 1.81, "values_are": "means over the cells", "cells_without_a_result": 0, "barrier_standard_error_eV": 0.27, "barrier_standard_error_is": "from the 0.27 eV by which such a contact's cells usually scatter", "chemical_potentials_against_the_elements_eV": {"Si": -0.36, "C": -0.36, "Y": -0.75, "Sn": -1.25}, "cells": [{"contact_face": "(0001)", "contact_strains_percent": [3.0, 3.0], "area_angstrom2": 73.8, "formula": "C81Si80Sn15Y25", "electron_barrier_eV": 1.63, "hole_barrier_eV": 1.28, "interface_energy_J_per_m2": 1.77, "rough_electron_barrier_at_the_opposite_face_eV": 0.99, "k_mesh": [4, 4, 1], "largest_force_eV_per_angstrom": 0.2, "relaxation_settled": true, "thickest_mixed_layer_angstrom": 0.0, "contact_atoms": 40, "contact_atoms_over_3.6_angstrom_from_the_semiconductors": 25, "structure_from_the_learned_potential": {"lattice_angstrom": [[9.23, 0.0, 0.0], [-4.615, 7.993, 0.0], [3.018, -1.616, 38.07]], "species": ["Sn", "Sn", "Y", "Y", "Y", "Sn", "Sn", "Sn", "Sn", "Y", "Y", "Y", "Y", "Y", "Y", "C", "C", "C", "C", "C", "C", "C", "C", "C", "Si", "Si", "Si", "Si", "Si", "Si", "Si", "Si", "Si", "C", "C", "C", "C", "C", "C", "C", "C", "C", "Si", "Si", "Si", "Si", "Si", "Si", "Si", "Si", "Si", "C", "C", "C", "C", "C", "C", "C", "C", "C", "Si", "Si", "Si", "Si", "Si", "Si", "Si", "Si", "Si", "C", "C", "C", "C", "C", "C", "C", "C", "C", "Si", "Si", "Si", "Si", "Si", "Si", "Si", "Si", "Si", "C", "C", "C", "C", "C", "C", "C", "C", "C", "Si", "Si", "Si", "Si", "Si", "Si", "Si", "Si", "Si", "C", "C", "C", "C", "C", "C", "C", "C", "C", "Si", "Si", "Si", "Si", "Si", "Si", "Si", "Si", "Si", "C", "C", "C", "C", "C", "C", "C", "C", "C", "Si", "Si", "Si", "Si", "Si", "Si", "Si", "Si", "Si", "C", "C", "C", "C", "C", "C", "C", "C", "C", "Si", "Si", "Si", "Si", "Si", "Si", "Si", "Si", "Si", "C", "C", "C", "C", "C", "C", "C", "C", "C", "Si", "Si", "Si", "Si", "Si", "Si", "Si", "Si", "Y", "Y", "Y", "Y", "Sn", "Sn", "Sn", "Y", "Y", "Sn", "Sn", "Sn", "Y", "Y", "Y", "Y", "Y", "Sn", "Sn", "Y", "Sn", "Y", "Y", "Y", "Y"], "cartesian_positions_angstrom": [[1.395, 4.992, -16.076], [7.845, 5.016, -16.986], [-2.943, 7.117, -15.262], [4.408, 4.107, -15.541], [2.989, 7.402, -15.401], [2.479, 2.005, -14.334], [-0.034, 6.606, -14.239], [6.75, 2.2, -14.426], [4.586, 6.171, -12.751], [-0.014, 1.482, -12.534], [1.773, 4.577, -12.602], [-1.778, 4.561, -12.49], [-1.708, 7.89, -12.059], [1.717, 7.922, -12.062], [4.604, 2.856, -12.146], [4.617, 0.895, -10.51], [-0.006, 3.549, -10.517], [1.502, 0.872, -10.409], [1.57, 6.193, -10.425], [6.159, 3.589, -10.429], [-1.569, 6.182, -10.404], [7.731, 0.879, -10.406], [3.072, 3.588, -10.438], [4.615, 6.217, -10.357], [0.003, 7.038, -9.784], [6.204, 1.815, -9.782], [3.026, 1.812, -9.789], [-3.11, 7.083, -9.731], [3.109, 7.083, -9.737], [4.613, 4.471, -9.755], [0.002, 1.781, -9.731], [-1.535, 4.43, -9.722], [1.535, 4.436, -9.761], [0.001, 7.108, -7.893], [6.15, 1.776, -7.891], [3.08, 1.776, -7.895], [-3.078, 7.104, -7.852], [3.077, 7.105, -7.856], [4.614, 4.438, -7.866], [-0.0, 1.785, -7.852], [-1.534, 4.433, -7.849], [1.532, 4.435, -7.87], [6.15, 0.002, -7.247], [3.08, 0.002, -7.247], [4.614, 2.661, -7.247], [-4.616, 7.995, -7.223], [6.151, 5.326, -7.224], [0.003, 5.331, -7.232], [7.688, 2.659, -7.225], [3.074, 5.325, -7.231], [1.542, 2.664, -7.232], [-0.001, 0.001, -5.339], [7.688, 2.662, -5.341], [6.152, 5.328, -5.34], [-1.538, 7.994, -5.354], [1.54, 2.664, -5.345], [-0.0, 5.331, -5.345], [1.535, 7.994, -5.353], [4.614, 2.662, -5.354], [3.074, 5.327, -5.343], [3.075, 7.106, -4.719], [6.151, 1.774, -4.718], [4.613, 4.438, -4.718], [-3.076, 7.106, -4.718], [0.0, 1.776, -4.715], [-1.539, 4.441, -4.716], [-0.001, 7.107, -4.72], [3.078, 1.775, -4.719], [1.538, 4.44, -4.716], [3.077, 7.105, -2.831], [6.153, 1.776, -2.831], [4.615, 4.441, -2.831], [-3.077, 7.105, -2.831], [0.0, 1.776, -2.831], [-1.538, 4.441, -2.831], [0.0, 7.105, -2.831], [3.077, 1.776, -2.831], [1.538, 4.441, -2.831], [1.538, 6.217, -2.204], [4.615, 0.888, -2.204], [3.077, 3.553, -2.204], [4.615, 6.217, -2.204], [7.692, 0.888, -2.204], [6.153, 3.553, -2.204], [-1.538, 6.217, -2.204], [1.538, 0.888, -2.204], [0.0, 3.553, -2.204], [1.538, 6.217, -0.317], [4.615, 0.888, -0.317], [3.077, 3.553, -0.317], [4.615, 6.217, -0.317], [7.692, 0.888, -0.317], [6.153, 3.553, -0.317], [-1.538, 6.217, -0.317], [1.538, 0.888, -0.317], [0.0, 3.553, -0.317], [0.0, 0.0, 0.314], [7.692, 2.664, 0.314], [6.153, 5.329, 0.314], [-1.538, 7.993, 0.314], [1.538, 2.664, 0.314], [0.0, 5.329, 0.314], [1.538, 7.993, 0.314], [4.615, 2.664, 0.314], [3.077, 5.329, 0.314], [0.0, 0.0, 2.206], [7.692, 2.664, 2.206], [6.153, 5.329, 2.206], [-1.538, 7.993, 2.206], [1.538, 2.664, 2.206], [0.0, 5.329, 2.206], [1.538, 7.993, 2.206], [4.615, 2.664, 2.206], [3.077, 5.329, 2.206], [1.538, 6.217, 2.831], [4.615, 0.888, 2.831], [3.077, 3.553, 2.831], [4.615, 6.217, 2.831], [7.692, 0.888, 2.831], [6.153, 3.553, 2.831], [-1.538, 6.217, 2.831], [1.538, 0.888, 2.831], [0.0, 3.553, 2.831], [1.537, 6.218, 4.716], [4.618, 0.889, 4.72], [3.075, 3.556, 4.72], [4.615, 6.216, 4.716], [7.693, 0.889, 4.716], [6.155, 3.556, 4.724], [-1.537, 6.215, 4.724], [1.537, 0.886, 4.72], [-0.004, 3.554, 4.723], [3.076, 7.106, 5.335], [6.158, 1.779, 5.348], [4.614, 4.442, 5.351], [-3.078, 7.1, 5.348], [-0.001, 1.776, 5.35], [-1.539, 4.442, 5.36], [0.001, 7.106, 5.352], [3.076, 1.777, 5.346], [1.534, 4.444, 5.348], [3.077, 1.777, 7.22], [3.076, 7.106, 7.218], [1.531, 4.448, 7.236], [-3.08, 7.097, 7.237], [6.164, 1.78, 7.236], [0.002, 1.775, 7.241], [0.0, 7.108, 7.242], [4.612, 4.441, 7.242], [-1.539, 4.443, 7.27], [3.068, 5.338, 7.849], [6.164, 0.004, 7.85], [4.611, 7.983, 7.851], [1.553, 2.666, 7.877], [3.068, 0.012, 7.878], [4.61, 2.652, 7.877], [-0.003, 5.336, 7.89], [-1.53, 2.666, 7.89], [6.148, 5.325, 7.891], [-1.562, 7.91, 9.704], [4.696, 2.693, 9.703], [1.473, 2.724, 9.703], [3.055, 5.354, 9.747], [6.18, 0.007, 9.747], [4.602, 7.966, 9.75], [-1.515, 2.669, 9.836], [-0.017, 5.35, 9.838], [6.144, 5.306, 9.84], [-0.017, 7.167, 10.315], [4.568, 4.404, 10.313], [0.056, 1.758, 10.318], [1.527, 4.429, 10.358], [-3.066, 7.104, 10.365], [6.146, 1.792, 10.361], [3.072, 7.108, 10.456], [-1.537, 4.44, 10.52], [3.076, 1.778, 11.147], [5.541, 4.516, 13.031], [-0.373, 6.305, 13.049], [-0.495, 2.526, 13.057], [-3.236, 7.644, 13.101], [2.103, 4.332, 13.08], [5.794, 1.366, 13.107], [3.093, 7.099, 14.112], [3.094, 1.789, 14.64], [0.281, 7.579, 16.185], [0.306, 1.312, 16.152], [4.106, 4.452, 16.166], [0.656, 4.443, 16.069], [6.574, 2.464, 16.164], [-2.65, 6.386, 16.166], [3.057, 1.642, 18.055], [3.151, 7.26, 17.67], [2.306, 4.627, 18.706], [-3.398, 7.364, 19.458], [-0.381, 6.166, 19.255], [5.889, 1.129, 19.599], [5.626, 4.309, 19.226], [-0.474, 2.23, 19.363], [3.118, 0.663, 21.72], [2.967, 6.865, 21.251]]}, "structure_relaxed_in_r2scan": {"lattice_angstrom": [[9.23, 0.0, 0.0], [-4.615, 7.993, 0.0], [2.999, -1.497, 37.943]], "species": ["Sn", "Sn", "Y", "Y", "Y", "Sn", "Sn", "Sn", "Sn", "Y", "Y", "Y", "Y", "Y", "Y", "C", "C", "C", "C", "C", "C", "C", "C", "C", "Si", "Si", "Si", "Si", "Si", "Si", "Si", "Si", "Si", "C", "C", "C", "C", "C", "C", "C", "C", "C", "Si", "Si", "Si", "Si", "Si", "Si", "Si", "Si", "Si", "C", "C", "C", "C", "C", "C", "C", "C", "C", "Si", "Si", "Si", "Si", "Si", "Si", "Si", "Si", "Si", "C", "C", "C", "C", "C", "C", "C", "C", "C", "Si", "Si", "Si", "Si", "Si", "Si", "Si", "Si", "Si", "C", "C", "C", "C", "C", "C", "C", "C", "C", "Si", "Si", "Si", "Si", "Si", "Si", "Si", "Si", "Si", "C", "C", "C", "C", "C", "C", "C", "C", "C", "Si", "Si", "Si", "Si", "Si", "Si", "Si", "Si", "Si", "C", "C", "C", "C", "C", "C", "C", "C", "C", "Si", "Si", "Si", "Si", "Si", "Si", "Si", "Si", "Si", "C", "C", "C", "C", "C", "C", "C", "C", "C", "Si", "Si", "Si", "Si", "Si", "Si", "Si", "Si", "Si", "C", "C", "C", "C", "C", "C", "C", "C", "C", "Si", "Si", "Si", "Si", "Si", "Si", "Si", "Si", "Y", "Y", "Y", "Y", "Sn", "Sn", "Sn", "Y", "Y", "Sn", "Sn", "Sn", "Y", "Y", "Y", "Y", "Y", "Sn", "Sn", "Y", "Sn", "Y", "Y", "Y", "Y"], "cartesian_positions_angstrom": [[1.432, 4.865, -16.021], [7.473, 4.452, -16.001], [-2.932, 7.175, -15.342], [4.414, 4.201, -15.492], [3.038, 7.318, -15.428], [2.454, 2.067, -14.38], [-0.028, 6.615, -14.315], [6.764, 2.106, -14.386], [4.608, 6.188, -12.783], [0.004, 1.524, -12.521], [1.777, 4.581, -12.584], [-1.772, 4.576, -12.529], [-1.734, 7.894, -12.07], [1.732, 7.907, -12.068], [4.605, 2.863, -12.148], [4.615, 0.892, -10.524], [-0.002, 3.552, -10.514], [1.503, 0.882, -10.402], [1.566, 6.196, -10.42], [6.158, 3.588, -10.427], [-1.562, 6.195, -10.408], [7.726, 0.884, -10.404], [3.073, 3.588, -10.429], [4.615, 6.223, -10.356], [0.001, 7.043, -9.785], [6.203, 1.819, -9.788], [3.025, 1.817, -9.789], [-3.115, 7.086, -9.731], [3.115, 7.086, -9.734], [4.615, 4.48, -9.753], [-0.0, 1.794, -9.732], [-1.531, 4.434, -9.741], [1.531, 4.434, -9.758], [0.002, 7.111, -7.892], [6.15, 1.778, -7.892], [3.082, 1.777, -7.893], [-3.077, 7.105, -7.851], [3.078, 7.105, -7.854], [4.615, 4.445, -7.862], [-0.0, 1.787, -7.854], [-1.532, 4.437, -7.861], [1.532, 4.439, -7.869], [6.153, 0.004, -7.247], [3.079, 0.004, -7.246], [4.615, 2.668, -7.248], [-4.615, 7.996, -7.226], [6.154, 5.328, -7.23], [0.002, 5.332, -7.236], [7.689, 2.666, -7.23], [3.075, 5.327, -7.231], [1.542, 2.668, -7.233], [-0.0, 0.002, -5.339], [7.688, 2.664, -5.343], [6.154, 5.328, -5.342], [-1.536, 7.995, -5.351], [1.541, 2.664, -5.344], [-0.001, 5.332, -5.346], [1.535, 7.996, -5.352], [4.615, 2.663, -5.352], [3.075, 5.327, -5.342], [3.074, 7.106, -4.718], [6.15, 1.776, -4.716], [4.615, 4.439, -4.717], [-3.074, 7.106, -4.717], [0.0, 1.776, -4.715], [-1.539, 4.442, -4.714], [-0.0, 7.108, -4.717], [3.079, 1.776, -4.717], [1.538, 4.441, -4.716], [3.077, 7.105, -2.831], [6.153, 1.776, -2.831], [4.615, 4.441, -2.831], [-3.077, 7.105, -2.831], [0.0, 1.776, -2.831], [-1.538, 4.441, -2.831], [0.0, 7.105, -2.831], [3.077, 1.776, -2.831], [1.538, 4.441, -2.831], [1.538, 6.217, -2.204], [4.615, 0.888, -2.204], [3.077, 3.553, -2.204], [4.615, 6.217, -2.204], [7.692, 0.888, -2.204], [6.153, 3.553, -2.204], [-1.538, 6.217, -2.204], [1.538, 0.888, -2.204], [0.0, 3.553, -2.204], [1.538, 6.217, -0.317], [4.615, 0.888, -0.317], [3.077, 3.553, -0.317], [4.615, 6.217, -0.317], [7.692, 0.888, -0.317], [6.153, 3.553, -0.317], [-1.538, 6.217, -0.317], [1.538, 0.888, -0.317], [0.0, 3.553, -0.317], [0.0, 0.0, 0.314], [7.692, 2.664, 0.314], [6.153, 5.329, 0.314], [-1.538, 7.993, 0.314], [1.538, 2.664, 0.314], [0.0, 5.329, 0.314], [1.538, 7.993, 0.314], [4.615, 2.664, 0.314], [3.077, 5.329, 0.314], [0.0, 0.0, 2.206], [7.692, 2.664, 2.206], [6.153, 5.329, 2.206], [-1.538, 7.993, 2.206], [1.538, 2.664, 2.206], [0.0, 5.329, 2.206], [1.538, 7.993, 2.206], [4.615, 2.664, 2.206], [3.077, 5.329, 2.206], [1.538, 6.217, 2.831], [4.615, 0.888, 2.831], [3.077, 3.553, 2.831], [4.615, 6.217, 2.831], [7.692, 0.888, 2.831], [6.153, 3.553, 2.831], [-1.538, 6.217, 2.831], [1.538, 0.888, 2.831], [0.0, 3.553, 2.831], [1.537, 6.218, 4.71], [4.618, 0.889, 4.716], [3.074, 3.554, 4.716], [4.615, 6.216, 4.71], [7.693, 0.888, 4.71], [6.154, 3.556, 4.722], [-1.536, 6.215, 4.722], [1.537, 0.886, 4.716], [-0.003, 3.55, 4.722], [3.076, 7.105, 5.336], [6.159, 1.778, 5.345], [4.612, 4.443, 5.349], [-3.078, 7.1, 5.344], [-0.002, 1.772, 5.349], [-1.538, 4.44, 5.355], [0.004, 7.106, 5.349], [3.076, 1.776, 5.345], [1.533, 4.445, 5.345], [3.077, 1.776, 7.216], [3.076, 7.105, 7.212], [1.529, 4.45, 7.232], [-3.08, 7.092, 7.231], [6.165, 1.78, 7.233], [0.004, 1.769, 7.237], [0.004, 7.111, 7.236], [4.607, 4.441, 7.237], [-1.538, 4.44, 7.27], [3.066, 5.342, 7.855], [6.169, 0.003, 7.854], [4.61, 7.977, 7.853], [1.552, 2.666, 7.867], [3.069, 0.01, 7.866], [4.608, 2.653, 7.868], [-0.002, 5.342, 7.883], [-1.526, 2.659, 7.882], [6.143, 5.319, 7.882], [-1.556, 7.898, 9.696], [4.7, 2.695, 9.701], [1.466, 2.723, 9.698], [3.046, 5.353, 9.747], [6.186, 0.012, 9.745], [4.607, 7.952, 9.744], [-1.518, 2.658, 9.839], [-0.008, 5.346, 9.843], [6.14, 5.311, 9.837], [0.004, 7.171, 10.304], [4.554, 4.413, 10.304], [0.055, 1.734, 10.301], [1.536, 4.425, 10.343], [-3.064, 7.107, 10.342], [6.142, 1.783, 10.344], [3.074, 7.106, 10.507], [-1.541, 4.437, 10.485], [3.073, 1.772, 11.09], [5.536, 4.492, 12.963], [-0.382, 6.256, 12.955], [-0.533, 2.518, 12.956], [-3.249, 7.621, 13.02], [2.094, 4.308, 13.031], [5.773, 1.334, 13.027], [3.084, 7.091, 14.05], [3.072, 1.76, 14.541], [0.294, 7.538, 16.087], [0.264, 1.261, 16.091], [4.065, 4.42, 16.1], [0.731, 4.415, 16.054], [6.555, 2.428, 16.052], [-2.673, 6.373, 16.036], [3.109, 1.727, 17.877], [3.106, 7.085, 17.654], [2.146, 4.528, 19.221], [-3.44, 7.47, 19.296], [-0.424, 6.264, 19.098], [5.965, 1.206, 19.387], [5.484, 4.358, 19.174], [-0.344, 2.432, 19.183], [3.148, 0.702, 21.379], [3.065, 7.254, 21.324]]}}], "run_times": ["structure search with the learned potential PET-MAD (201 atoms): 828 s on 16 vCPUs (AMD EPYC).", "r²SCAN relaxation in our DFT code (201 atoms): 349 s on 16 vCPUs (AMD EPYC).", "r²SCAN single point in our DFT code (201 atoms): 571 s on 16 vCPUs (AMD EPYC)."]}